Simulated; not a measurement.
{"formula": "SrB4O7", "space_group": "Pmn2_1", "property": "relaxed structure and ground state", "method": {"name": "SCAN", "program": "VASP 6.6.1", "in_general": "The crystal is relaxed with density functional theory in VASP, a plane-wave PAW code, using SCAN, a meta-GGA functional, with spin. DFT starts from a learned potential's guess (PET-MAD or PET-OMat) where that lies near the starting structure, and from the starting structure too where the guess goes far. A few collinear magnetic orders are tried wherever a moment survives, and the relaxation keeps the starting symmetry unless such an order lowers it. All this is at 0 K, for perfectly ordered crystals, without zero-point energy, spin–orbit coupling, a Hubbard U or long-range dispersion forces. VASP gives the energies, forces and stresses, and our own optimiser moves the atoms and the cell, with the stress corrected for the finite cutoff."}, "structure": {"cell": {"a": 10.679, "b": 4.416, "c": 4.227}, "sites": [["Sr", "2a", 0, 0.2104, 0], ["B", "4b", 0.1215, 0.6731, 0.4666], ["B", "4b", 0.2491, 0.8215, 0.9911], ["O", "2a", 0, 0.7733, 0.5725], ["O", "4b", 0.1354, 0.7247, 0.1294], ["O", "4b", 0.1405, 0.3554, 0.5386], ["O", "4b", 0.223, 0.8667, 0.6329]], "relaxed_in": "SCAN", "starting_structure": "a measured one from the Crystallography Open Database", "before_relaxation": {"space_group": "Pmn2_1", "cell": {"a": 10.724, "b": 4.447, "c": 4.239}, "sites": [["Sr", "2a", 0, 0.212, 0], ["B", "4b", 0.122, 0.674, 0.469], ["B", "4b", 0.249, 0.821, 0.995], ["O", "2a", 0, 0.774, 0.576], ["O", "4b", 0.135, 0.726, 0.132], ["O", "4b", 0.141, 0.357, 0.541], ["O", "4b", 0.223, 0.868, 0.636]]}}, "values": {"volume_Å3_per_atom": 8.31, "density_g_per_cm3": 4.05, "formation_energy_eV_per_atom": -2.846, "band_gap_eV": 8.02, "least_direct_gap_eV": 8.38, "magnetic_order": "none"}, "measured": ["Measured at an unlisted temperature: a = 10.724 Å, b = 4.447 Å and c = 4.239 Å (Gaodeng Xuexiao Huaxue Xuebao 22, 154, 2001; COD 1532016). The relaxed volume is 1.4% smaller. In the measured cell, the relaxed fractional coordinates put every atom within 0.02 Å of its measured place."], "notes_on_the_results": {"notes": ["Relaxed SrB₄O₇: space group Pmn2_1, 24 atoms in the primitive cell, 8.31 Å³ per atom, 4.05 g/cm³", "Neighbours: Sr has 13 O at 2.54 to 3.10 Å [2 more O at 3.22 Å]. B1 and B2 have 4 O at 1.41 to 1.55 Å. O1 has 2 B at 1.44 Å (128° apart) and 3 Sr (1 at 2.64, 1 at 3.07 and 1 at 3.10 Å). O2 and O3 have 2 B at 1.41 to 1.45 Å (123 to 128° apart) and 2 Sr at 2.54 to 2.80 Å. O4 has 3 B (1 at 1.53 and 2 at 1.55 Å) and 1 Sr at 3.03 Å. The shortest Sr–B distance is 3.12 Å.", "Formation energy: −2.846 eV per atom, from fcc Sr (space group Fm-3m, ferromagnetic in SCAN, unlike the real metal), α-rhombohedral B (space group R-3m) and O₂ molecules.", "Magnetism: no moments survive from a start with parallel spins.", "Band gap (SCAN): 8.02 eV, indirect, from a point near k = (0, 0.5, 0.41) to Γ. The least direct gap is 8.38 eV, at Γ. Here k is in the reciprocal axes of the conventional cell."]}, "run_times": {"this_calculation": ["VASP, SCAN single point, 2 runs (24 atoms): 4.4 min (100 k-points) and 4.5 min (24 k-points, spin-polarised, light settings) on 4 vCPUs.", "The learned potential PET-OMat, finite-difference Hessian to precondition DFT's relaxation (24 atoms): 12 s on 4 vCPUs (AMD EPYC).", "VASP, SCAN relaxation (24 atoms, 24 k-points, 4 steps): 8.4 min on 4 vCPUs (AMD EPYC).", "VASP, SCAN single point with band energies (24 atoms, 60 k-points, bands at 104 k-points): 9.8 min on 16 vCPUs (AMD EPYC).", "Together these used 3.8 vCPU-hours."]}}